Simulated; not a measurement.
{"title": "A matched pair for the selective deposition of Mo: Mo(cht)(CO)₃, with no inhibitor, on oxidised TiN and on SiO₂", "precursor": "Mo(cht)(CO)₃ [tricarbonyl(cycloheptatriene)molybdenum]", "co-reactant": "H₂ [hydrogen]", "series": ["Selective deposition: Mo(cht)(CO)₃ [tricarbonyl(cycloheptatriene)molybdenum], with no inhibitor, on two surfaces. The first is each member in turn, and the second is amorphous SiO₂ with 4.1 OH per nm²", "Selective deposition: each precursor, with no inhibitor, on two surfaces. The first is TiN(111), with a full layer of O in the places of the next N, and H on one O in three, and the second is amorphous SiO₂ with 4.1 OH per nm²"], "method": "Plane-wave PAW DFT, on periodic slabs. Learned potentials quenched any glass and proposed the poses and paths, and r²SCAN+rVV10 refined the lowest, so it gives the structures, bond lengths and charges. The other functionals' energies are single points on those structures, with hybrids only where the slab has a gap. A lower pose or path may exist, and only a few sorts of first reaction were searched.", "known_errors": "Such calculations failed our test of whether they predict a measured selectivity. A kinetic rule, which we fixed beforehand, turned their energies into a call of growth on one surface, on the other, or with no selectivity. It was right for 22 of 50 published cases (44%), where always saying “no selectivity” is right for 25. Of the 25 selective cases it got 6 and had 3 backwards, and it called 9 of the other 25 selective. Where all the functionals agreed it was right for 19 of 38. On 24 further cases it got 11, as does that same guess. This tests the slabs, the energies and that rule together, and says nothing of any one energy's accuracy. The simpler comparisons of rates that are given here weren't tested themselves, and neither they nor the methods' agreement should be read as a forecast of whether or where a film grows. Each surface is one small, ideal patch, which is taken to stay as it is. A rate is that of the most reactive site that was found, however scarce, so a face with few such sites can seem as reactive as one with many. Steps, grain boundaries, dirt, later reactions, the precursor's decomposition in the gas and the growth of nuclei are left out, so a ratio of first steps' rates isn't a film's selectivity. This method's transition states missed our check against measurements: r²SCAN+rVV10 put 18 of 19, mostly of small molecules on silicon and metals, lower against the gas than experiments do, and was off by 0.38 eV on average (76% of their mean size, or 3.7 decades in a rate at 250 °C), and rev-vdW-DF2 by 0.30 eV (59%). A second check judged r²SCAN+rVV10's mean errors by pass marks that we fixed beforehand. Its measurements are mostly of small molecules, and its desorptions mostly of weakly bound ones, near 200 K. The 55 free-energy barriers to desorption from metals were 22% off, mostly too high, which passes, but is no better than guessing one value for all (rev-vdW-DF2 was 30% off, mostly too low, and misses). Without Au and Ag r²SCAN+rVV10's error is 32%, which would miss. The 31 on bare oxides and graphite were 18% off, which passes (rev-vdW-DF2 was 29% off, and misses). The 20 prefactors of desorption were 1.5 decades off, mostly too high, which only just passes, but is no better than guessing one value for all. The 16 free-energy barriers to a first reaction on metals were 26% off, mostly too low, which misses (rev-vdW-DF2 was 26% off, mostly too low, and misses). The 14 free-energy barriers to a layer's decomposition on metals were 51% off, mostly too high, which misses, and is no better than guessing one value for all (rev-vdW-DF2 was 50% off, and misses). The worst was four times too high, in a perfect layer that left its fragments no free site, and 3 more layers gave no value. The 10 chances that a precursor reacts at a collision were 4.2 decades off, too high in 8, which misses, and is no better than guessing one value for all (rev-vdW-DF2 was 4.0 decades off, too high in 8, and misses). About half of those references are our estimates from the dose that saturates a face, whereas the calculation is for its best site. The 12 chances that H₂ or CH₄ reacts at a collision with a metal were 1.6 decades off, too high in 12, which passes (rev-vdW-DF2 was 1.0 decades off, too high in 10, and passes). The 43 full layers' densities were 27% off, which misses. On metals the outcome was right for 42 of 43 molecules that react on heating, and 18 of 27 that leave whole, which misses. Another 5 of its slowest cases hadn't ended. No rate was checked for a precursor of Mo, Ru or Hf, on a native oxide, or for any precursor on a layer. Our oxidised TiN ends in a closed, ordered layer, in which each O is bonded to three Ti, with no terminal OH or open Ti. In r²SCAN+rVV10 at 250 °C, eight inhibitors reacted 3 to 26 decades more slowly on it than on our amorphous TiO₂, so a real, disordered oxide on TiN may be far more reactive. The SiO₂ slab isn't in its lowest form. The values here count from the slab as it was prepared, unless they say otherwise.", "definitions": "Energies are electronic ones, in eV, with no zero-point term. A binding energy, a top and a reaction energy count from the surface and the molecule apart, and are negative where they lie lower. A reaction's top is its highest saddle, or what stands in for one, and its products may lie higher still. Its barrier is that top above the whole molecule's bound state, as it's given. No barrier was searched between that state and the gas or a path's start, so the desorption barrier is taken as the binding's size. A reaction's values are those of the site where its path was followed, and its product may lie lower at another. A table of the fastest reaction's rates takes each method's own fastest at each temperature. A star marks what is bound to the surface, and ·H a molecule or ligand that has taken up a hydrogen.", "rates": {"about": "Rates are by transition-state theory, from each named method's energies on r²SCAN+rVV10's structures, with a value for each temperature. The spread is the range of the methods' logarithms. rev-vdW-DF2 and optB88-vdW are close kin, so their agreement shows little. Gases are ideal, with their translation, rigid rotation, symmetry number and spin. Calculated vibrations are r²SCAN+rVV10's harmonic ones, of the whole molecule and of the surface's light atoms that it engages. A small imaginary one counts as real, and any under 50 cm⁻¹ is raised to that. Estimated vibrations come from a rule of ours, which turns a gas's rigid motions into soft vibrations and is fitted to calculated ones, so their prefactors are only typical ones. On 919 calculated states, most of them outside that fit, it misses the free energy's thermal part by 12% on average (about 13-fold in a rate at 280 °C), and by far more with bulky ligands, so it's shifted to match a like calculated state where there is one. Where H₂ meets a precursor's fragment, the estimate for a top or an added product is instead the median of the like calculated ones, which misses those by 7% on average. Every site is taken to cover 0.2 nm², to match the calculated one, to ignore its neighbours and to trap each molecule that strikes it while it's empty. Desorption follows from that by detailed balance. “At once” marks a constant over kT/h, about 10¹³ s⁻¹, where this theory fails and no spread is given. A reaction's rate is how fast an unreacted site is converted for good, if that were its only reaction. A product can fall back until its by-product leaves, or until a further step uses it up, which is assumed to take a second. Only the time that a site spends unreacted is counted, so a rate can exceed that step's. The rate includes the wait for a molecule, so it can't exceed the collisions, and methods that all reach that limit may still differ on the barrier. Tunnelling, other conformers and a weakly bound molecule's free gliding are left out, so the spread isn't the whole error. These are single steps on an ideal face, and not rates of growth.", "celsius": [150, 250, 350], "pressures_Pa": {"precursor": 10, "co-reactant": 100}}, "surfaces": {"oxidised TiN": {"is": "TiN(111), with a full layer of O in the places of the next N, and H on one O in three", "note": "The full, ordered layer is an idealised ending.", "work_function_eV": {"r²SCAN+rVV10": 3.53}}, "SiO₂": {"is": "amorphous SiO₂ with 4.1 OH per nm²", "note": "This is one patch of 1.5 nm² of one glass, whose sites differ from each other and from other patches'. It has strained small rings, and hollows about 5 Å deep.", "slab's_band_edges_from_the_vacuum_eV": {"r²SCAN+rVV10": {"highest_filled": -8.15, "lowest_empty": -1.93}, "HSE06-D3(BJ)": {"highest_filled": -9.09, "lowest_empty": -1.75}}}}, "precursor_on_the_clean_surfaces": {"oxidised TiN": {"cell": "0.93 nm², 112 atoms before the gas, 3×3 k-points and 540 eV", "doubts": ["The loss of its triene wasn't among the sorts that were searched, and might be faster than any that is given."], "whole_molecule": {"held_by": "2 hydrogen bonds between its O and the face's H", "shortest_distances_Å": {"its O to the face's H": 2.11}, "bader_charge_of_the_bound_molecule_e": 0.03, "binding_energy_eV": {"r²SCAN+rVV10": -0.99, "rev-vdW-DF2": -0.83, "optB88-vdW": -1.06, "spread": "0.23 eV (23%)"}, "vibrations": "calculated", "desorption": {"log10_prefactor_per_second_at_250_C": 18.3, "log10_rate_constant_per_second": {"r²SCAN+rVV10": [7.8, 9.8, 11.1], "rev-vdW-DF2": [9.7, 11.4, 12.5], "optB88-vdW": [7.0, 9.1, 10.6], "spread": [2.7, 2.3, 1.9]}}}, "fastest_reaction_by_r²SCAN+rVV10_at_250_C": {"equation": "Mo(cht)(CO)₃ → Mo(cht)(CO)₂* + CO", "sort": "loss of its CO to the gas", "lengths_at_its_top_Å": {"Mo–C, parting": 2.74, "Mo–O, forming": 2.31}, "barrier_eV": {"r²SCAN+rVV10": 1.63, "rev-vdW-DF2": 1.69, "optB88-vdW": 1.59, "spread": "0.10 eV (6%)"}, "top_eV": {"r²SCAN+rVV10": 0.64, "rev-vdW-DF2": 0.86, "optB88-vdW": 0.53, "spread": "0.33 eV (52%)"}, "reaction_energy_with_the_by_product_in_the_gas_eV": {"r²SCAN+rVV10": 0.62, "rev-vdW-DF2": 0.81, "optB88-vdW": 0.55, "spread": "0.26 eV (42%)"}, "desorption_barrier_of_the_by_product_eV": {"r²SCAN+rVV10": 0.32, "rev-vdW-DF2": 0.29, "optB88-vdW": 0.37, "spread": "0.08 eV (25%)"}, "vibrations": "calculated", "log10_prefactor_per_second_at_250_C": 12.7}, "log10_rate_of_the_fastest_reaction_per_site_per_second": {"r²SCAN+rVV10": [-8.6, -8.4, -7.3], "rev-vdW-DF2": [-10.9, -10.6, -9.1], "optB88-vdW": [-6.5, -7.4, -6.4], "spread": [4.4, 3.2, 2.7]}, "other_reactions": [{"equation": "O–H* + Mo(cht)(CO)₃ → O–Mo(CO)₃(cht·H)*", "doubts": ["Some of these results are doubtful; see the notes after them."], "r²SCAN+rVV10": {"top_eV": 0.47, "reaction_energy_eV": -0.56}, "notes_on_the_results": {"doubts": ["At 250 °C its product mostly falls back.", "Another proposed path, which might be lower, came to nothing in DFT.", "On its path the molecule comes near its periodic image, so the values include that contact.", "Its reaction energy is that of a lower form of the product, to which no way was calculated."]}}]}, "SiO₂": {"cell": "1.45 nm², 101 atoms before the gas, 1×1 k-points and 540 eV", "doubts": ["The loss of its triene wasn't among the sorts that were searched, and might be faster than any that is given."], "whole_molecule": {"held_by": "2 hydrogen bonds between its O and the face's H", "shortest_distances_Å": {"its O to the face's H": 1.8}, "its_most_stretched_bond": "Mo–C, by 3%", "bader_charge_of_the_bound_molecule_e": 0.03, "binding_energy_eV": {"r²SCAN+rVV10": -1.15, "rev-vdW-DF2": -1.04, "optB88-vdW": -1.39, "HSE06-D3(BJ)": -1.27, "ωB97M-V": -1.16, "spread": "0.35 eV (30%)"}, "vibrations": "calculated", "desorption": {"log10_prefactor_per_second_at_250_C": 19.2, "log10_rate_constant_per_second": {"r²SCAN+rVV10": [6.8, 9.2, 10.8], "rev-vdW-DF2": [8.1, 10.3, 11.7], "optB88-vdW": [4.0, 6.9, 8.8], "HSE06-D3(BJ)": [5.3, 8.0, 9.8], "ωB97M-V": [6.7, 9.1, 10.7], "spread": [4.1, 3.4, 2.9]}}}, "fastest_reaction_by_r²SCAN+rVV10_at_250_C": {"equation": "O–H* + Mo(cht)(CO)₃ → O–Mo(CO)₃(cht·H)*", "doubts": ["Some of these results are doubtful; see the notes after them."], "sort": "addition of the face's O–H to its cht ligand and its Mo", "lengths_at_its_top_Å": {"O–H, parting": 1.39, "H–C, forming": 1.4, "Mo–O, forming": 3.32}, "bader_charge_of_the_gas's_atoms_at_its_end_e": 0.75, "barrier_eV": {"r²SCAN+rVV10": 1.2, "rev-vdW-DF2": 1.09, "optB88-vdW": 1.13, "HSE06-D3(BJ)": 1.25, "ωB97M-V": 1.19, "spread": "0.16 eV (13%)"}, "top_eV": {"r²SCAN+rVV10": 0.05, "rev-vdW-DF2": 0.05, "optB88-vdW": -0.26, "HSE06-D3(BJ)": -0.03, "ωB97M-V": 0.03, "spread": "0.31 eV"}, "reaction_energy_eV": {"r²SCAN+rVV10": -1.12, "rev-vdW-DF2": -1.01, "optB88-vdW": -1.33, "HSE06-D3(BJ)": -1.15, "ωB97M-V": -1.28, "spread": "0.32 eV (29%)"}, "vibrations": "calculated", "log10_prefactor_per_second_at_250_C": 13.8, "notes_on_the_results": {"doubts": ["By r²SCAN+rVV10 at 250 °C its product mostly falls back, so its rate rests on the assumed further step, and would be higher if that is quicker.", "A path with a saddle 0.14 eV lower was passed over, for its poorer product or its other stages."]}}, "log10_rate_of_the_fastest_reaction_per_site_per_second": {"r²SCAN+rVV10": [-2.2, -4.4, -5.9], "rev-vdW-DF2": [-3.4, -5.5, -6.8], "optB88-vdW": [0.0, -2.3, -4.2], "HSE06-D3(BJ)": [-1.8, -4.1, -5.7], "ωB97M-V": [-1.5, -2.8, -4.5], "spread": [3.4, 3.2, 2.6]}, "other_reactions": [{"equation": "Mo(cht)(CO)₃ → Mo(cht)(CO)₂* + CO", "r²SCAN+rVV10": {"top_eV": 0.68, "reaction_energy_with_the_by_product_in_the_gas_eV": 0.73}}]}}, "co_reactant_on_the_clean_surface": {"oxidised TiN": {"cell": "0.93 nm², 112 atoms before the gas, 3×3 k-points and 540 eV", "whole_molecule": {"held_by": "no bond or hydrogen bond, going by distances", "shortest_distances_Å": {"its H to the face's H": 2.23}, "bader_charge_of_the_bound_molecule_e": 0.0, "binding_energy_eV": {"r²SCAN+rVV10": -0.08, "rev-vdW-DF2": -0.08, "optB88-vdW": -0.1, "spread": "0.02 eV"}, "vibrations": "calculated", "desorption": {"log10_prefactor_per_second_at_250_C": 12.7, "log10_rate_constant_per_second": {"r²SCAN+rVV10": [12.8, 12.8, 12.8], "rev-vdW-DF2": [12.8, 12.8, 12.8], "optB88-vdW": [12.6, 12.6, 12.6], "spread": [0.2, 0.2, 0.2]}}}, "fastest_reaction_by_r²SCAN+rVV10_at_250_C": {"equation": "OH* + H₂ → H* + H₂O", "sort": "condensation of its H–H with the face's O–H group", "lengths_at_its_top_Å": {"H–H, parting": 1.14, "H–O, forming": 1.04, "Ti–H, forming": 1.76}, "barrier_eV": {"r²SCAN+rVV10": 2.64, "rev-vdW-DF2": 2.62, "optB88-vdW": 2.71, "spread": "0.09 eV (3%)"}, "top_eV": {"r²SCAN+rVV10": 2.56, "rev-vdW-DF2": 2.54, "optB88-vdW": 2.6, "spread": "0.06 eV (2%)"}, "reaction_energy_with_the_by_product_in_the_gas_eV": {"r²SCAN+rVV10": 1.66, "rev-vdW-DF2": 1.53, "optB88-vdW": 1.62, "spread": "0.13 eV (8%)"}, "desorption_barrier_of_the_by_product_eV": {"r²SCAN+rVV10": 0.65, "rev-vdW-DF2": 0.59, "optB88-vdW": 0.62, "spread": "0.06 eV (9%)"}, "vibrations": "calculated", "log10_prefactor_per_second_at_250_C": 10.5}, "log10_rate_of_the_fastest_reaction_per_site_per_second": {"r²SCAN+rVV10": [-27.7, -21.6, -17.6], "rev-vdW-DF2": [-27.4, -21.4, -17.4], "optB88-vdW": [-28.1, -22.0, -17.9], "spread": [0.7, 0.6, 0.5]}, "other_reactions": [{"equation": "H₂ → H* + H*", "r²SCAN+rVV10": {"top_eV": 2.7, "reaction_energy_eV": 1.2}}]}}, "co_reactant_on_what_the_precursor_leaves_at_250_C": {"oxidised TiN": {"the_fragment": "It's the product of Mo(cht)(CO)₃ → Mo(cht)(CO)₂* + CO. The fragment is taken as given. By r²SCAN+rVV10 at 250 °C and 10 Pa it forms at 10^-8.4 s⁻¹ for each site. That first reaction has doubts of its own. An atom that is called the face's may be the fragment's.", "cell": "0.93 nm², 132 atoms before the gas, 3×3 k-points and 540 eV", "whole_molecule": {"held_by": "no bond or hydrogen bond, going by distances", "shortest_distances_Å": {"its H to the face's H": 1.93}, "bader_charge_of_the_bound_molecule_e": 0.01, "binding_energy_eV": {"r²SCAN+rVV10": -0.12, "rev-vdW-DF2": -0.14, "optB88-vdW": -0.17, "spread": "0.05 eV (42%)"}, "vibrations": "calculated", "desorption": {"log10_prefactor_per_second_at_250_C": 13.1, "log10_rate_constant_per_second": {"r²SCAN+rVV10": [12.8, 12.9, 12.9], "rev-vdW-DF2": [12.6, 12.7, 12.7], "optB88-vdW": [12.3, 12.4, 12.5], "spread": [0.5, 0.5, 0.4]}}}, "fastest_reaction_by_r²SCAN+rVV10_at_250_C": {"equation": "Mo(cht)(CO)₂* + H₂ → Mo(cht)(CO)₂(H₂), which leaves the face", "doubts": ["Its top is the highest structure on the lowest way through all that DFT's search calculated, and may be no true saddle.", "Some of these results are doubtful; see the notes after them."], "sort": "displacement of the whole fragment from the face", "lengths_at_its_top_Å": {"Mo–O, parting": 3.3, "Mo–H, forming": 2.61}, "barrier_eV": {"r²SCAN+rVV10": 0.59, "rev-vdW-DF2": 0.57, "optB88-vdW": 0.61, "spread": "0.04 eV (7%)"}, "reaction_energy_with_the_by_product_in_the_gas_eV": {"r²SCAN+rVV10": 0.73, "rev-vdW-DF2": 0.57, "optB88-vdW": 0.85, "spread": "0.28 eV (38%)"}, "desorption_barrier_of_the_by_product_eV": {"r²SCAN+rVV10": 0.95, "rev-vdW-DF2": 0.83, "optB88-vdW": 1.03, "spread": "0.20 eV (21%)"}, "vibrations": "calculated", "log10_prefactor_per_second_at_250_C": 11.4, "notes_on_the_results": {"doubts": ["An approximate top stands in for its transition state, so its rate is rough."]}}, "log10_rate_of_the_fastest_reaction_per_site_per_second": {"r²SCAN+rVV10": [-2.1, -0.9, -0.1], "rev-vdW-DF2": [-1.7, -0.6, 0.2], "optB88-vdW": [-1.9, -0.7, 0.1], "spread": [0.4, 0.3, 0.3]}, "other_reactions": [{"equation": "Mo(cht)(CO)₂* + H₂ → MoH(cht)(CO)₂* + H*, with that H on an atom that held the fragment", "notes_on_the_results": {"doubts": ["At 250 °C its product mostly falls back.", "At its path's end the fragment's metal has lost its last bond to the face, which the equation doesn't show."]}}, {"equation": "Mo(cht)(CO)₂* + H₂ → MoH(CO)₂(cht·H)*", "doubts": ["Some of these results are doubtful; see the notes after them."], "r²SCAN+rVV10": {"reaction_energy_eV": -0.23}, "notes_on_the_results": {"doubts": ["At 250 °C its product mostly falls back.", "Another proposed path, which might be lower, came to nothing in DFT."]}}, {"equation": "Mo(cht)(CO)₂* + H₂ → Mo(cht)(CO)(H₂)* + CO", "r²SCAN+rVV10": {"reaction_energy_with_the_by_product_in_the_gas_eV": 1.47}}]}}, "comparison": {"about": "These are calculated steps on ideal slabs, and no forecast of whether or where a film grows, even where the methods agree. A rule that we built on such steps called 22 of 50 published cases of selective deposition rightly (44%), where always saying “no selectivity” gets 25. What follows comes from the same states as the rates above. The precursor's uptake is how often an empty site gains it for at least a second. Where the bound molecule stays that long, every collision is assumed to count, less any that a calculated saddle before that state turns back. Otherwise it's the collisions times the chance of its likeliest reaction that leaves its central atom there. It has a range where a product can fall back or carry that atom off, or where the whole molecule, if it ignored its neighbours, would fill most sites but leaves within a second, as the further step that uses that state up takes a second or no time. Where r²SCAN+rVV10 has a by-product leave within that second, its calculated exit is the further step, and gives no range.", "log10_of_the_precursor's_uptake_on_oxidised TiN_over_that_on_SiO₂": {"r²SCAN+rVV10": ["-6.4 to -3.5", "-6.7 to -0.5", "-5.7 to 1.7"], "rev-vdW-DF2": ["-9.3 to -4.0", "-8.9 to -0.7", "-7.6 to 1.5"], "optB88-vdW": ["-10.6 to -4.1", "-8.7 to -0.9", "-7.3 to 1.4"], "spread": [4.2, 2.2, 1.9]}, "at_250_C": "By r²SCAN+rVV10, on oxidised TiN the precursor is taken up by reacting (Mo(cht)(CO)₃ → Mo(cht)(CO)₂* + CO), at about 10^-8 s⁻¹, or at about 10^-5 s⁻¹ if the product of another path (O–H* + Mo(cht)(CO)₃ → O–Mo(CO)₃(cht·H)*), which can fall back, is used up at once. On oxidised TiN part of that reaction's way has no calculated top, so the rate may be too high. On SiO₂ the precursor is taken up by reacting (O–H* + Mo(cht)(CO)₃ → O–Mo(CO)₃(cht·H)*), at about 10^-4 s⁻¹, or at about 10^-2 s⁻¹ if that product, which can fall back, is used up at once. On SiO₂ that reaction may have an easier way than the one that is given, so the rate may be too low. Its calculated uptake is left undecided between the two by all 3 methods."}, "run_times": {"about": "Measured hours of all the calculations that this pair draws on, most of which other records share. A card is a GPU.", "programs": ["dft", "dft", "PET-MAD-S 1.6.0", "simple-dftd3 1.7"], "r²SCAN+rVV10": {"core_hours": 2830.3}, "rev-vdW-DF2": {"core_hours": 133.62}, "optB88-vdW": {"core_hours": 157.5}, "HSE06-D3(BJ)": {"core_hours": 26.84, "card_hours": 0.04}, "ωB97M-V": {"core_hours": 121.61, "card_hours": 0.1}, "searches, and other runs": {"core_hours": 449.13, "card_hours": 0.25}}}